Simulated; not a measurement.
{"what": "Modifying a surface, as before an etch: added Cl, on bare Pd(100)", "coverage": "4 Cl atoms in the cell, which is 3.3 per nm², or 1/4 for each (1×1) cell of the unreconstructed face", "series": "The coverage changes, through 1, 4, 8, 12, 16 and 24 in the cell.", "method": "Plane-wave PAW DFT in our DFT code, with a smooth cutoff centred on 570 eV, a Γ-centred 3×3 mesh, a dipole correction, and Gaussian smearing of 0.2 eV, extrapolated to zero. Slabs and gases were relaxed in r²SCAN+rVV10. RPBE and rev-vdW-DF2 are single points on the r²SCAN+rVV10 structures and lattice, and of those only rev-vdW-DF2 has dispersion. The cell keeps the untreated lattice, so a modified layer can be strained. Energies have no zero-point, thermal or spin–orbit terms, and none is a barrier. Each slab's energy had a search for lower electronic states, spin-polarised ones included. Each gas is the lowest of a few shapes, in each functional's own lowest spin, which needn't be the measured ground state.", "starting_surface": "Pd₈₀, over 121.1 Å². The slab was cut from the bulk crystal, with 5 atomic layers. The lowest 2 are held at the bulk's places.", "search": "Basin hopping with short anneals, on the learned potentials PET-MAD-XS and PET-MAD-S (1.6), which have no spin, tried 10,446 structures, with the added atoms on the surface, in its bonds and beneath it. The lowest structures with other added elements were also tried here, first on a learned potential. The surface's own atoms could move, but none was added or lost. A structure didn't count if a molecule had come off, if two like added atoms had bonded, if one lay among the held atoms, or if it stood over 6 Å above the starting top. DFT calculated 16 of them and relaxed 5, with PET-MAD-S choosing the optimiser's steps. The lowest in this cell needn't be the real surface's form, nor one that it can reach.", "known_errors": "This kind's check against measurements passed for structures, and missed for energies and levels. In r²SCAN+rVV10, 25 bond lengths of adatoms on metals, Si and Ge were off by a mean 1.3% (0.03 Å), and the commonest site was right in all 30 layers, though for I on Ni(100) the lowest structure was a rebuilt one, and not the measured overlayer. It overbound H, O, Cl and I on metals by a mean 12% of the bond to the free atom (0.41 eV in 14 cases, against a mark of 8%), and by 28% in the four with a halogen. On those 14, rev-vdW-DF2 erred by 12% and RPBE by 5%. They take the lowest calculated coverage, which can be below the measured one. In r²SCAN+rVV10, eight changes of a work function, ionisation energy or electron affinity were off by a mean 38% (0.51 eV, against a mark of 25%), and 11 of 12 measured signs were right. The largest error was 87% (2.6 eV), for O on diamond, where the search found a rebuilt layer that the real surface needn't have. Against nine measured enthalpies of reactions among main-group gases, the bare electronic energies were off by a mean 2% (0.16 eV) in r²SCAN+rVV10, 8% in RPBE, 5% in rev-vdW-DF2 and 2% in HSE06. Against four of tungsten's fluorides, which also lack spin–orbit coupling, r²SCAN+rVV10 overbound by a mean 7% (0.9 eV). Removal energies haven't been checked against measurements, and aren't etch rates. They can jump by several eV between coverages, with how well the hole heals. Of about 1,600 whose remaining atoms another calculation also reached, a fifth were over 10% lower with the rest in its lowest known form. RPBE's removal energies can be far below the others'. In one test each on Si, TiN and HfO₂, relaxing the slabs in RPBE at its own volume raised them by 1, 5 and 19% (up to 0.65 eV), which closed under a fifth of that difference. A second search, twice as hard and from another seed, ended over 0.05 eV a cell above or below the first in 3 of 78 plain overlayers, and in 33 of 76 rebuilt layers. Those 33 differed by a median 3% of the mean reaction energy (0.04 eV), and four by over 10%. On the same structures and one k-point, VASP differed from our DFT code by a mean 0.7% in both 173 reaction energies (0.01 eV) and 100 removal energies (0.03 eV).", "doubts": ["Some of these results are doubtful; see the notes after them."], "lowest_structure_in_r²SCAN+rVV10": "The added atoms lie on the surface, and break none of its back bonds.", "reaction_energies_eV (negative is downhill)": [{"reaction": "1/2 Cl₂(g) → Cl(surface)", "mean_from_the_starting_surface": {"r²SCAN+rVV10": -2.4, "RPBE": -1.51, "rev-vdW-DF2": -2.06}, "methods_on_its_sign": "they agree", "mean_from_1_to_4_in_the_cell": {"r²SCAN+rVV10": -2.4, "RPBE": -1.5, "rev-vdW-DF2": -2.05}}, {"reaction": "Cl(g) → Cl(surface)", "mean_from_the_starting_surface": {"r²SCAN+rVV10": -3.71, "RPBE": -2.8, "rev-vdW-DF2": -3.47}, "methods_on_its_sign": "they agree"}, {"reaction": "HCl(g) → Cl(surface) + 1/2 H₂(g)", "mean_from_the_starting_surface": {"r²SCAN+rVV10": -1.44, "RPBE": -0.6, "rev-vdW-DF2": -1.2}, "methods_on_its_sign": "they agree"}], "taking_off_an_atom": {"about": "The energy to take one atom of the surface into the gas, alone or with ligands from within 5 Å. PET-MAD-S ranked up to 12 unlike atoms that have enough within that reach, mostly with only their own and the nearest others, and DFT relaxed what the easiest of those left behind. That had no further search, so each value is an upper bound on its reaction's energy in this cell. A lone atom was taken from a modified site. Bonds and moves are net changes, since a like atom can drop into the hole. Only these products were tried.", "from_this_surface": [{"leaves_as": "Pd(g)", "its_unpaired_electrons_in_r²SCAN+rVV10": 0, "energy_eV": {"r²SCAN+rVV10": 4.96, "RPBE": 3.37, "rev-vdW-DF2": 4.53}, "methods_on_the_sign": "they agree", "bonds_cut": {"Pd–Pd": 8, "Pd–Cl": 1}, "atoms_tried": 1, "largest_move_of_the_rest_Å": 0.12, "doubts": ["Some of these results are doubtful; see the notes after them."], "notes_on_the_results": {"doubts": ["It's magnetic in r²SCAN+rVV10 (29.3 μB over all atoms) but hardly or not at all in RPBE, so that may be r²SCAN's known excess of magnetism.", "In r²SCAN+rVV10 the program warned of: unconfirmed state.", "In RPBE the program warned of: unconfirmed state.", "In rev-vdW-DF2 the program warned of: unconfirmed state."]}}, {"leaves_as": "PdCl₂(g)", "its_unpaired_electrons_in_r²SCAN+rVV10": 2, "energy_eV": {"r²SCAN+rVV10": 6.37, "RPBE": 3.78, "rev-vdW-DF2": 5.68}, "methods_on_the_sign": "they agree", "bonds_cut": {"Pd–Pd": 8, "Pd–Cl": 7}, "its_ligands": "It had 1 of its 2 ligands, and took 1 from other atoms.", "atoms_tried": 1, "largest_move_of_the_rest_Å": 0.1, "doubts": ["Some of these results are doubtful; see the notes after them."], "notes_on_the_results": {"doubts": ["It's magnetic in r²SCAN+rVV10 (28.2 μB over all atoms) but hardly or not at all in RPBE, so that may be r²SCAN's known excess of magnetism.", "In r²SCAN+rVV10 the program warned of: unconfirmed state.", "In RPBE the program warned of: unconfirmed state.", "In rev-vdW-DF2 the program warned of: unconfirmed state."]}}], "from_the_starting_surface": [{"leaves_as": "Pd(g)", "its_unpaired_electrons_in_r²SCAN+rVV10": 0, "energy_eV": {"r²SCAN+rVV10": 5.07, "RPBE": 3.61, "rev-vdW-DF2": 4.66}, "methods_on_the_sign": "they agree", "bonds_cut": {"Pd–Pd": 8}, "atoms_tried": 1, "largest_move_of_the_rest_Å": 0.07, "doubts": ["Some of these results are doubtful; see the notes after them."], "notes_on_the_results": {"doubts": ["It's magnetic in r²SCAN+rVV10 (28.3 μB over all atoms) but hardly or not at all in RPBE, so that may be r²SCAN's known excess of magnetism.", "In r²SCAN+rVV10 the program warned of: unconfirmed state.", "In RPBE the program warned of: unconfirmed state.", "In rev-vdW-DF2 the program warned of: unconfirmed state."]}}]}, "the_modified_layer": {"about": "All in r²SCAN+rVV10, as means over each group. For the surface's own atoms, two numbers are the values before and after the modification. Bonds are judged by distance. A back bond joins two of the starting surface's atoms, other than H and terminal groups, and counts as broken once it's 25% longer or another atom has gone into it. ICOHP (more negative for a stronger covalent bond, and not a bond energy) and the bond order ICOBI come from our DFT code's own, still provisional projection, and compare only between bonds of the same elements. Bader's charges are left out where their basins are in doubt. Löwdin's depend on the projection, and show only trends.", "added_atoms": [{"atoms": "4 Cl, bonded to 4 Pd", "height_over_those_Å": 1.56, "Bader_charge_e": -0.42, "Löwdin_charge_e": -0.27, "Cl–Pd": {"length_Å": 2.512, "ICOHP_eV": -1.31, "ICOBI": 0.19}}], "lowest_and_highest_added_atom_over_the_starting_top_Å": [1.58, 1.58], "mean_distance_to_the_nearest_like_added_atom_Å": {"Cl": 5.5}, "the_surface's_atoms": [{"atoms": "16 Pd, bonded to 1 Cl of the added atoms", "rise_Å": 0.03, "Bader_charge_e": [-0.03, 0.08], "change_of_Löwdin_charge_e": 0.1, "size_of_the_Hirshfeld_moment_μB": [0.28, 0.29], "back_bonds_an_atom": {"before": 8.0, "kept": 8.0}, "kept_back_bonds": {"to": "Pd", "length_Å": [2.745, 2.754], "ICOHP_eV": [-0.94, -0.87], "ICOBI": [0.176, 0.159]}}], "broken_back_bonds_in_the_cell": 0, "the_cell's_net_and_summed_absolute_moments_μB": {"before": [28.15, 28.3], "after": [28.87, 28.9]}}, "levels_eV": {"work_function_before_and_after": {"r²SCAN+rVV10": [5.14, 5.33], "RPBE": [4.9, 5.04], "rev-vdW-DF2": [5.39, 5.42]}, "its_change": {"r²SCAN+rVV10": 0.19, "RPBE": 0.13, "rev-vdW-DF2": 0.03}}, "other_structures": {"others_that_r²SCAN+rVV10_relaxed_to_within_0.01_to_0.2_eV_a_cell": 1}, "structure": {"about": "Relaxed in r²SCAN+rVV10, in Cartesian Å, and without its 32 deepest atoms.", "cell": [[11.004, 0.0, 0.0], [0.0, 11.004, 0.0], [0.0, 0.0, 27.0]], "added": ["Cl 5.50 11.00 11.34", "Cl 0.00 11.00 11.34", "Cl 0.00 5.50 11.34", "Cl 5.50 5.50 11.34"], "others": ["Pd 9.61 9.61 9.79", "Pd 9.61 4.11 9.79", "Pd 4.11 9.61 9.79", "Pd 4.11 4.11 9.79", "Pd 6.90 6.90 9.79", "Pd 6.90 9.61 9.79", "Pd 6.90 1.39 9.79", "Pd 6.90 4.11 9.79", "Pd 9.61 6.90 9.79", "Pd 9.61 1.39 9.79", "Pd 1.39 6.90 9.79", "Pd 1.39 9.61 9.79", "Pd 1.39 1.39 9.79", "Pd 1.39 4.11 9.79", "Pd 4.11 6.90 9.79", "Pd 4.11 1.39 9.79", "Pd 8.25 8.25 7.89", "Pd 8.25 2.75 7.89", "Pd 2.75 8.25 7.89", "Pd 2.75 2.75 7.89", "Pd 0.00 8.25 7.82", "Pd 0.00 2.75 7.82", "Pd 5.50 8.25 7.82", "Pd 5.50 2.75 7.82", "Pd 8.25 5.50 7.82", "Pd 8.25 0.00 7.82", "Pd 2.75 5.50 7.82", "Pd 2.75 0.00 7.82", "Pd 0.00 0.00 7.80", "Pd 5.50 5.50 7.80", "Pd 5.50 0.00 7.80", "Pd 0.00 5.50 7.80", "Pd 6.88 9.62 5.89", "Pd 9.62 9.62 5.89", "Pd 1.38 9.62 5.89", "Pd 4.12 4.12 5.89", "Pd 4.12 6.88 5.89", "Pd 4.12 9.62 5.89", "Pd 4.12 1.38 5.89", "Pd 6.88 4.12 5.89", "Pd 6.88 6.88 5.89", "Pd 6.88 1.38 5.89", "Pd 9.62 4.12 5.89", "Pd 9.62 6.88 5.89", "Pd 9.62 1.38 5.89", "Pd 1.38 4.12 5.89", "Pd 1.38 6.88 5.89", "Pd 1.38 1.38 5.89"]}, "notes_on_the_results": {"doubts": ["It's magnetic in r²SCAN+rVV10 (28.9 μB over all atoms) but hardly or not at all in RPBE, so that may be r²SCAN's known excess of magnetism.", "In r²SCAN+rVV10 the program warned of: unconfirmed state.", "In RPBE the program warned of: unconfirmed state.", "In rev-vdW-DF2 the program warned of: unconfirmed state.", "Of the starting surface: It's magnetic in r²SCAN+rVV10 (28.3 μB over all atoms) but hardly or not at all in RPBE, so that may be r²SCAN's known excess of magnetism.", "Of the starting surface: In r²SCAN+rVV10 the program warned of: unconfirmed state.", "Of the starting surface: In RPBE the program warned of: unconfirmed state.", "Of the starting surface: In rev-vdW-DF2 the program warned of: unconfirmed state."]}, "run_times": ["r²SCAN+rVV10 relaxation of the starting surface in our DFT code, with other functionals' single points (80 atoms): 10,379 s on 16 vCPUs (Intel Xeon).", "r²SCAN+rVV10 relaxations of a gas in our DFT code, with other functionals' single points, 6 runs (1 to 3 atoms): 29 to 2,171 s each on 8 vCPUs (AMD EPYC).", "relaxations with the treatment undone, on the learned potential PET-MAD-S (1.6): 25 s on 32 vCPUs (Intel Xeon 6975P-C).", "r²SCAN+rVV10 relaxations of the surfaces that products leave behind, in our DFT code, with other functionals' single points, 2 runs (79 to 81 atoms): 2,116 to 5,949 s each on 32 vCPUs (AMD EPYC, Intel Xeon 6975P-C).", "basin hopping on the learned potentials PET-MAD-XS and PET-MAD-S (1.6), 2 runs (84 atoms): 587 to 726 s each on 16 vCPUs (Intel Xeon).", "r²SCAN+rVV10 relaxations of a coverage's candidates in our DFT code, with other functionals' single points (84 atoms): 5,882 s on 32 vCPUs (AMD EPYC).", "relaxations with a learned potential, and not DFT, 2 runs (84 atoms): 1 s each on one shared H100."]}